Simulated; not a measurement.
{"reaction": "Ir(EtCp)(cod) → Ir(EtCp) + cod", "what": "Loss of cod from (1,5-cyclooctadiene)(ethylcyclopentadienyl)iridium as a neutral molecule, in the gas", "ligands": {"EtCp": "ethylcyclopentadienyl", "cod": "1,5-cyclooctadiene"}, "about": "Each species is calculated as one uncharged molecule in vacuum, in its lowest form found, whatever its form in a real solid, liquid or vapour. Molecules are chosen to fill series, and some have never been made.", "series": ["Loss of cod from Ir(cod)Z as a neutral molecule, in the gas"], "method": {"program": "The DFT code, in Gaussian basis sets, with all electrons and scalar relativity (X2C).", "structures": "Shapes, conformers and spins were searched with the learned potential OrbMol-v2. The lowest few of each spin were then relaxed in PBE0-D3(BJ), which also gave the harmonic vibrations. That used x2c-TZVPPall on C and H, and the energies' basis on other atoms.", "energies": "Single points on those structures, each with a search for lower electronic states, in x2c-TZVPPall (quadruple zeta from K on) with added diffuse functions, and with no counterpoise correction. Open shells are unrestricted, and so is a singlet where that lowers it. Each species has the spin that is lowest in ωB97M-V, which is the main method. ωB97M(2) is a double hybrid. Its second-order term can fail badly for a partly filled d shell, above all in the first row.", "CCSD(T)": "On restricted Hartree–Fock orbitals, in x2c-TZVPPall, plus MP2's change on going to x2c-QZVPPall with added diffuse functions. Hf to Hg instead have cc-pwCVTZ-PP and cc-pwCVQZ-PP, with core potentials. The valence is correlated, with any shells just under it, and the rest is frozen. It isn't extrapolated to a complete basis.", "thermal_terms": "An ideal gas at 1 bar, of rigid rotors with PBE0-D3(BJ)'s unscaled harmonic vibrations. The entropy of modes under about 100 cm⁻¹ is damped by Grimme's formula. Only one conformer counts, so entropies and free energies of floppy molecules are rough. All the methods share these terms, and the spin–orbit shift.", "charges_and_bond_orders": "Intrinsic charges and spin populations come from the DFT code's own form of intrinsic atomic orbitals, and bond orders are Wiberg–Mayer indices in similar orbitals.", "spin_orbit_coupling": "Its shift is that of self-consistent two-component PBE0, in a triple-zeta basis with spin–orbit core potentials on heavy atoms. A light degenerate radical has its first-order lowering instead, and a free F, Cl or Br atom has its hydride's shift plus that lowering (an atom's from the DFT code's built-in PBE atom)."}, "check_against_measurements": "This reaction counts as unchecked, as the check had too few cases like it. On 25 measured binding enthalpies of neutral ligands (mostly CO on transition metals, and amines and ethers on group 13), ωB97M-V is off by a mean of 13 kJ/mol (12%), and misses the marks that were set beforehand.", "check_of_the_search": "Of 139 random reactions that were searched again, with 2.5 times the effort and other random starts, 0 of 263 species and 2 of 32 saddles came out over 4 kJ/mol lower. The largest fall in a barrier was 41 kJ/mol (13%). The reaction enthalpies moved by a mean of 0.1 kJ/mol (0.04%). That leaves out 1 whose repeat hadn't ended.", "products_less_reactants": {"enthalpy_at_298_K_kJ_per_mol": {"ωB97M-V": 489.3, "PBE0-D3(BJ)": 501.2, "r²SCAN-D4": 491.8, "ωB97M(2)": 534.1, "CCSD(T)": 506.8}, "agreement": "The 5 values agree on its sign. They span 45 kJ/mol, or 9% of ωB97M-V's.", "its_parts_kJ_per_mol": {"ωB97M-V electronic energy": 509.9, "spin–orbit shift": -12.7, "PBE0-D3(BJ) zero-point energy": -12.3, "heating to 298 K": 4.4}, "PBE0-D3(BJ)_entropy_at_298_K_J_per_mol_K": 242, "ωB97M-V_Gibbs_energy_at_1_bar_kJ_per_mol": {"298 K": 417, "500 K": 367, "700 K": 318}, "D3(BJ)_dispersion's_part_of_PBE0's_value_kJ_per_mol": 34.9}, "the_broken_bond_in_PBE0-D3(BJ)": {"ligand": "cod", "binds": "by 4 of its 4 possible donor atoms", "distances_Å": {"Ir–C": [2.094, 2.097, 2.103, 2.103]}, "sum_of_those_bonds'_orders": 2.27, "ligand's_intrinsic_charge_e": -0.47, "ligand's_Bader_charge_e": -0.33, "electronic_energy_to_part_the_unrelaxed_fragments_kJ_per_mol": 721, "their_relaxation_afterwards_kJ_per_mol": {"the rest": -23, "the ligand": -175}}, "ceilings_on_the_rate": {"method": "A rough ceiling, as no path was searched: the equilibrium constant, times the rate at which the two products would rejoin if every collision of hard spheres 5 Å across did so, and at most kT/h. A barrier to rejoining, a change of spin or the need to line up makes the real rate lower, perhaps by powers of ten. It's the forward rate alone, in the high-pressure limit, so a small molecule at a reactor's pressure can be far slower, and a surface far faster. The rates aren't checked against measurements, and an error of 10 kJ/mol changes one 8-fold at 300 °C. The methods share their entropies, whose error can be tenfold too, and isn't in the spread.", "200 °C": {"log10_of_the_rate_per_s": {"ωB97M-V": -31.6, "PBE0-D3(BJ)": -33.0, "r²SCAN-D4": -31.9, "ωB97M(2)": -36.6, "CCSD(T)": -33.6}, "spread_across_methods_in_powers_of_ten": 4.9, "in_ωB97M-V": {"set_by": "the products' parting", "ΔH_kJ_per_mol": 489, "log10_of_the_prefactor_of_exp(−ΔH/RT)_per_s": 22.3}}, "300 °C": {"log10_of_the_rate_per_s": {"ωB97M-V": -22.2, "PBE0-D3(BJ)": -23.3, "r²SCAN-D4": -22.5, "ωB97M(2)": -26.3, "CCSD(T)": -23.8}, "spread_across_methods_in_powers_of_ten": 4.1, "in_ωB97M-V": {"set_by": "the products' parting", "ΔH_kJ_per_mol": 488, "log10_of_the_prefactor_of_exp(−ΔH/RT)_per_s": 22.2}}, "400 °C": {"log10_of_the_rate_per_s": {"ωB97M-V": -15.6, "PBE0-D3(BJ)": -16.6, "r²SCAN-D4": -15.8, "ωB97M(2)": -19.1, "CCSD(T)": -17.0}, "spread_across_methods_in_powers_of_ten": 3.5, "in_ωB97M-V": {"set_by": "the products' parting", "ΔH_kJ_per_mol": 486, "log10_of_the_prefactor_of_exp(−ΔH/RT)_per_s": 22.1}}}, "species": [{"species": "Ir(EtCp)(cod)", "name": "(1,5-cyclooctadiene)(ethylcyclopentadienyl)iridium", "formula": "C15H21Ir", "spin": "singlet", "spins_tried": ["singlet", "triplet"], "starts_relaxed": {"by the learned potential": 58, "by DFT, until clearly higher": 5}, "in_PBE0-D3(BJ)": {"bonds_to_the_centre": [{"ligand": "EtCp", "count": 1, "binds": "by 5 of its 5 possible donor atoms", "distances_Å": {"Ir–C": [2.2, 2.212, 2.224, 2.263, 2.285]}, "sum_of_those_bonds'_orders": 1.24, "ligand's_intrinsic_charge_e": -0.36}, {"ligand": "cod", "count": 1, "binds": "by 4 of its 4 possible donor atoms", "distances_Å": {"Ir–C": [2.094, 2.097, 2.103, 2.103]}, "sum_of_those_bonds'_orders": 2.27, "ligand's_intrinsic_charge_e": -0.47}], "angles_degrees": {"EtCp–Ir–cod": [179]}, "centre's_charge_e": {"intrinsic": 0.82, "Bader": 0.56}, "dipole_moment_D": 1.25, "highest_filled_level_eV": -5.56, "orbital_gap_eV": 5.35, "zero_point_energy_kJ_per_mol": 851.4, "entropy_at_298_K_J_per_mol_K": 506, "strongest_harmonic_infrared_bands_[cm⁻¹,km/mol]": [[3008, 136], [3058, 133], [3092, 44], [3113, 57], [3129, 115]], "atoms_Å": "Ir 0.000 0.000 0.000; C -1.621 -0.254 1.483; C -1.304 1.143 1.487; C -2.249 2.249 1.148; C -1.583 3.471 0.541; C 0.048 1.255 1.882; C 0.565 -0.060 2.125; C -0.488 -0.999 1.926; H -2.587 -0.664 1.229; H -2.789 2.538 2.057; H -3.005 1.859 0.462; H -1.036 3.197 -0.363; H -2.323 4.230 0.284; H -0.873 3.926 1.235; H 0.610 2.172 1.963; H 1.564 -0.288 2.462; H -0.440 -2.064 2.083; C 1.465 1.492 -2.206; C 0.154 1.095 -2.879; C -0.819 0.503 -1.871; C -0.924 -0.909 -1.645; C -0.060 -1.934 -2.341; C 1.423 -1.593 -2.221; C 1.698 -0.778 -0.967; C 1.736 0.654 -0.979; H 2.308 1.445 -2.908; H 1.398 2.534 -1.881; H -0.301 1.967 -3.353; H 0.329 0.378 -3.685; H -1.740 1.070 -1.751; H -1.914 -1.280 -1.391; H -0.361 -2.051 -3.391; H -0.245 -2.897 -1.860; H 2.014 -2.510 -2.193; H 1.771 -1.043 -3.098; H 2.359 -1.263 -0.254; H 2.428 1.119 -0.280"}}, {"species": "Ir(EtCp)", "name": "(ethylcyclopentadienyl)iridium", "formula": "C7H9Ir", "spin": "triplet", "⟨S²⟩_in_ωB97M-V": 2.016, "spins_tried": ["singlet", "triplet", "quintet"], "electronic_energies_of_other_low_spins_over_this_one_kJ_per_mol": {"singlet": {"ωB97M-V": 37.4, "PBE0-D3(BJ)": 30.9, "r²SCAN-D4": 31.2, "ωB97M(2)": 22.2}}, "starts_relaxed": {"by the learned potential": 102, "by DFT, until clearly higher": 7}, "in_PBE0-D3(BJ)": {"bonds_to_the_centre": [{"ligand": "EtCp", "count": 1, "binds": "by 5 of its 5 possible donor atoms", "distances_Å": {"Ir–C": [2.066, 2.131, 2.21, 2.295, 2.316]}, "sum_of_those_bonds'_orders": 2.13, "ligand's_intrinsic_charge_e": -0.29}], "centre's_charge_e": {"intrinsic": 0.28, "Bader": 0.1}, "centre's_intrinsic_spin_population": 1.53, "dipole_moment_D": 1.04, "highest_filled_level_eV": -4.84, "orbital_gap_eV": 2.49, "zero_point_energy_kJ_per_mol": 364.3, "entropy_at_298_K_J_per_mol_K": 399, "strongest_harmonic_infrared_bands_[cm⁻¹,km/mol]": [[571, 34], [792, 30], [1334, 32], [3022, 24], [3129, 47]], "atoms_Å": "Ir 0.000 0.000 0.000; C 0.427 1.329 1.713; C -0.677 1.745 0.876; C -0.845 3.059 0.192; C 0.438 3.637 -0.379; C -1.717 0.734 1.026; C -1.238 -0.263 1.915; C 0.079 0.097 2.313; H 1.350 1.868 1.857; H -1.587 2.942 -0.601; H -1.277 3.761 0.916; H 0.880 2.944 -1.097; H 0.245 4.585 -0.883; H 1.176 3.824 0.404; H -2.702 0.783 0.588; H -1.760 -1.163 2.198; H 0.727 -0.499 2.937"}}, {"species": "cod", "name": "1,5-cyclooctadiene", "formula": "C8H12", "smiles": "C1=C\\CC/C=C\\CC/1", "spin": "singlet"}], "run_times": ["search over shapes, conformers and spins, with the learned potential OrbMol-v2, 3 runs (17 to 37 atoms): 30 to 334 s each on 4 vCPUs (AMD EPYC, Intel Xeon).", "PBE0-D3(BJ) relaxations and vibrations, in the DFT code (37 atoms): 965 s on 16 vCPUs (AMD EPYC).", "single points in four functionals, with PBE0's charges and bond orders, in the DFT code (37 atoms): 307 s on 16 vCPUs (AMD EPYC).", "PBE0-D3(BJ) relaxations and vibrations, in the DFT code, 2 runs (17 to 20 atoms): 44 to 1,779 s each on 8 vCPUs (AMD EPYC).", "single points in four functionals, with PBE0's charges and bond orders, in the DFT code, 3 runs (17 to 20 atoms): 51 to 962 s each on 8 vCPUs (AMD EPYC).", "PBE0 single points without and with spin–orbit coupling, in the DFT code (37 atoms): 27 s on 16 vCPUs (AMD EPYC).", "CCSD(T) in a triple-zeta basis, and MP2 in a quadruple-zeta one, in the DFT code (37 atoms): 173 s on one H200.", "PBE0 single points without and with spin–orbit coupling, in the DFT code, 2 runs (17 to 20 atoms): 7 to 76 s each on 8 vCPUs (AMD EPYC).", "CCSD(T) in a triple-zeta basis, and MP2 in a quadruple-zeta one, in the DFT code, in which at least one calculation stopped for want of memory (17 atoms): 506 s on 32 vCPUs (AMD EPYC).", "CCSD(T) in a triple-zeta basis, and MP2 in a quadruple-zeta one, in the DFT code (17 atoms): 2,421 s on 60 vCPUs (Intel Xeon).", "CCSD(T) in a triple-zeta basis, and MP2 in a quadruple-zeta one, in the DFT code (20 atoms): 336 s on 16 vCPUs (AMD EPYC).", "PBE0-D3(BJ) single points of the two unrelaxed fragments, in the DFT code (17 atoms): 21 s on 16 vCPUs (AMD EPYC)."]}